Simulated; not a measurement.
{"series": "Added O atoms in amorphous In–Ga–Zn oxides with In:Ga = 1:1", "what_changes": "Zn's share of the cations, and the rate of cooling where the members' names differ in it", "about": "These values are gathered from the members' own records, and the series may have further members that aren't given here. A pair of members is compared in the methods that have both. The methods disagree on it if two put it in opposite orders, each by more than any stated margin, and it's otherwise too close to tell if one is within that margin. Signs are counted likewise. A percentage is null where the mean size is within the margin. Agreement between methods doesn't show that they're right.", "quantities": [{"quantity": "the mean over sites of the barrier of the lowest hop found at charge −2 (the spare oxide ion moves on), in eV", "methods_and_checks": ["Plane-wave PAW DFT in our DFT code, in periodic amorphous cells of about 72 metal atoms that a learned potential quenched and r²SCAN relaxed. r²SCAN found the structures, and the hybrids are single points there. DD-PBE0 has 1/ε∞ of exact exchange, and HISS is a double range-separated hybrid. Each site is an O that was chosen at random, apart from its cell's others. \"HSE06, relaxed\" is no single point, but has each structure converged again in HSE06. At each charge DFT relaxed starting structures about the site. Where a first round of those gave a form of the wanted sort, with an even number of electrons, a learned potential proposed more. The lowest form of that sort was taken, which needn't be the lowest in the cell. Where hops were searched, it then settled, step by step, into any lower minimum that it reaches with its charge kept, either over less than 0.2 eV or, if that minimum is no hop away, by a way no higher than its lowest hop. The film wasn't annealed about it. At −2 the added O is an oxide ion like the rest, and is taken to be the one that is left over when all O are matched to the perfect film's sites by the least movement. At 0 two O are bonded, as a peroxide. The first starts lay within about 3.5 Å of the chosen O, and were followed wherever they relaxed to. The charge −1, which has one hole within 4.2 Å of the added O, was searched from their forms. A single hole counts as trapped if two atoms have at least 0.45 of its spin in r²SCAN, by Hirshfeld's moments. r²SCAN tends to spread a hole, and to distort the film too little about it. It may find none where a hybrid would, and the hybrids' single points may bind one too weakly. That, or a missed form, would make the correlation energy U too low. So a hole was also relaxed in HSE06 directly, with the metals pushed back from one O near the defect, and the spin set there. It began from r²SCAN's lowest minimum, or from the form with no hole, and r²SCAN's starts may include its result. In \"HSE06, relaxed\", levels and comparisons between sites take the lower of the two forms, unless that hole went over 4.2 Å away. Where it's over 0.1 eV the lower, those comparisons leave out the other methods' values that involve this charge, as a film's means always do. They leave out those values in every method where HSE06's hole didn't stay at the defect, and r²SCAN's lies over 0.2 eV above one that spread or went elsewhere. A hop moves the defect by over 1.5 Å, or changes which anions are bonded to each other. It keeps its charge all the way, and in r²SCAN has a barrier back of at least 0.15 eV. Ways on which the charge leaves for a band weren't aimed at, and don't count. An oxide ion often moves by pushing on the next, so any O within 3 Å of it may make that move. But where the spare's own place moves no more than 1.5 Å, it's called a rearrangement, and isn't ranked among the ion's hops. A peroxide's paths were searched without spin, so a lower one on which its two holes part would be missed. A hop's barrier is r²SCAN's highest saddle over the start, with no zero-point energy or correction for images. Where it has several, those within 0.1 eV of that one were tested too, and some lower ones, as where its prefactor is large. So was every saddle at which a peroxide's bond is over 1.6 Å long, or shared with a third O, as the hybrids raise those. Its rate adds the waiting time over any of them that lengthens the wait by a quarter or more in some method. An untested one may still be the slowest. A rate is along that one way, and counts no time in any minimum but the start. A hop's end may fall further. A single hop may be undone, so these aren't the activation energies of diffusion. A hop is a site's lowest of its sort in r²SCAN, even where the defect would sooner ionise. A site has no value where none of that sort was converged, and may have none where its search suggests a lower one, so those that have one needn't be typical. Nor has it one in a method in which the hop is shallow, with a filled level at its start or a counted saddle over the conduction edge or within 0.3 eV of it. Of a site's hops that end with the same sort of bonds among anions, only the lowest counts, and none does where a lower way was left unjoined. Two sites that lead to one form and hop count once. The methods share their sites, so they can agree on a difference that is only the sites' scatter. At 14 sites of seven such defects in two compositions, r²SCAN's search was repeated with about twice the starts and paths. Two, of F and Cl in an O's place, found lower starts and hadn't ended. Of the others' 14 lowest barriers, eight stayed within 0.05 eV, and six fell, by 3 to 23%, so a lower hop is often missed. Converged again in cells four times as large, in r²SCAN at the lower cutoff, 13 barriers moved by 0.06 eV (root mean square; 4% of their mean), and one of them by about 20%. Another, which moves 26 atoms, didn't converge there. At the same structures, 94 r²SCAN barriers, none of them O₂'s, differed in VASP by 0.05 eV (root mean square; 4% of their mean), and the oxide ion's by 9%. Against the RPA at the same structures, 131 barriers of F, Cl, N₂ and the oxide ion differed by 8% in r²SCAN, 4% in HSE06, 5% in DD-PBE0 and 14% in HISS (root mean squares, over their mean of 1.3 eV). But 31 of a peroxide were on average 5% under the RPA's in r²SCAN, and 28% over it in HSE06, 33% in DD-PBE0 and 55% in HISS. These defects' prefactors weren't tested, and nor was the harmonic approximation. We know of no measured barrier or rate that is surely this defect's, so these values are unchecked."], "members": [{"member": "In:Ga:Zn = 1:1:0, cooled at 10 K/ps", "note": "Over 13 of 16 sites, with a standard error of about 0.09. At 5 of them, in some method and with electrons at the conduction edge, the defect may sooner change its charge.", "r²SCAN": 0.79, "HSE06": 0.8, "DD-PBE0": 0.81, "HISS": 0.86, "HSE06, relaxed": 0.8}, {"member": "In:Ga:Zn = 1:1:1, cooled at 10 K/ps", "note": "Over 25 of 32 sites, with a standard error of about 0.06. At 4 of them, in some method and with electrons at the conduction edge, the defect may sooner change its charge.", "r²SCAN": 0.83, "HSE06": 0.87, "DD-PBE0": 0.89, "HISS": 0.96, "HSE06, relaxed": 0.87}, {"member": "In:Ga:Zn = 1:1:2, cooled at 30 K/ps", "note": "Over 13 of 16 sites, with a standard error of about 0.09. At 2 of them, in some method and with electrons at the conduction edge, the defect may sooner change its charge.", "r²SCAN": 0.8, "HSE06": 0.83, "DD-PBE0": 0.84, "HISS": 0.89, "HSE06, relaxed": 0.83}, {"member": "In:Ga:Zn = 1:1:4, cooled at 10 K/ps", "note": "Over 10 of 12 sites, with a standard error of about 0.08.", "r²SCAN": 0.73, "HSE06": 0.74, "DD-PBE0": 0.74, "HISS": 0.73, "HSE06, relaxed": 0.75}], "agreement": {"margin": 0.13, "all methods": {"on_each_member's_sign": {"agree": 4, "disagree": 0}, "on_each_pair's_order": {"agree": 0, "disagree": 0, "too_close_to_tell": 6}}, "HSE06 against r²SCAN": {"on_each_member's_sign": {"agree": 4, "disagree": 0}, "on_each_pair's_order": {"agree": 0, "disagree": 0, "too_close_to_tell": 6}, "mean_difference": 0.0225, "mean_absolute_difference_as_percent_of_the_mean_size": 2.9, "mean_absolute_difference_in_changes_between_members_as_percent_of_their_mean_size": null}, "DD-PBE0 against r²SCAN": {"on_each_member's_sign": {"agree": 4, "disagree": 0}, "on_each_pair's_order": {"agree": 0, "disagree": 0, "too_close_to_tell": 6}, "mean_difference": 0.0325, "mean_absolute_difference_as_percent_of_the_mean_size": 4.1, "mean_absolute_difference_in_changes_between_members_as_percent_of_their_mean_size": null}, "HISS against r²SCAN": {"on_each_member's_sign": {"agree": 4, "disagree": 0}, "on_each_pair's_order": {"agree": 0, "disagree": 0, "too_close_to_tell": 6}, "mean_difference": 0.0725, "mean_absolute_difference_as_percent_of_the_mean_size": 9.2, "mean_absolute_difference_in_changes_between_members_as_percent_of_their_mean_size": null}, "HSE06, relaxed against r²SCAN": {"on_each_member's_sign": {"agree": 4, "disagree": 0}, "on_each_pair's_order": {"agree": 0, "disagree": 0, "too_close_to_tell": 6}, "mean_difference": 0.025, "mean_absolute_difference_as_percent_of_the_mean_size": 3.2, "mean_absolute_difference_in_changes_between_members_as_percent_of_their_mean_size": null}}}, {"quantity": "the mean over sites of log10 of the rate per second of the lowest hop found at charge −2 (the spare oxide ion moves on), at 400 °C", "methods_and_checks": ["Plane-wave PAW DFT in our DFT code, in periodic amorphous cells of about 72 metal atoms that a learned potential quenched and r²SCAN relaxed. r²SCAN found the structures, and the hybrids are single points there. DD-PBE0 has 1/ε∞ of exact exchange, and HISS is a double range-separated hybrid. Each site is an O that was chosen at random, apart from its cell's others. \"HSE06, relaxed\" is no single point, but has each structure converged again in HSE06. At each charge DFT relaxed starting structures about the site. Where a first round of those gave a form of the wanted sort, with an even number of electrons, a learned potential proposed more. The lowest form of that sort was taken, which needn't be the lowest in the cell. Where hops were searched, it then settled, step by step, into any lower minimum that it reaches with its charge kept, either over less than 0.2 eV or, if that minimum is no hop away, by a way no higher than its lowest hop. The film wasn't annealed about it. At −2 the added O is an oxide ion like the rest, and is taken to be the one that is left over when all O are matched to the perfect film's sites by the least movement. At 0 two O are bonded, as a peroxide. The first starts lay within about 3.5 Å of the chosen O, and were followed wherever they relaxed to. The charge −1, which has one hole within 4.2 Å of the added O, was searched from their forms. A single hole counts as trapped if two atoms have at least 0.45 of its spin in r²SCAN, by Hirshfeld's moments. r²SCAN tends to spread a hole, and to distort the film too little about it. It may find none where a hybrid would, and the hybrids' single points may bind one too weakly. That, or a missed form, would make the correlation energy U too low. So a hole was also relaxed in HSE06 directly, with the metals pushed back from one O near the defect, and the spin set there. It began from r²SCAN's lowest minimum, or from the form with no hole, and r²SCAN's starts may include its result. In \"HSE06, relaxed\", levels and comparisons between sites take the lower of the two forms, unless that hole went over 4.2 Å away. Where it's over 0.1 eV the lower, those comparisons leave out the other methods' values that involve this charge, as a film's means always do. They leave out those values in every method where HSE06's hole didn't stay at the defect, and r²SCAN's lies over 0.2 eV above one that spread or went elsewhere. A hop moves the defect by over 1.5 Å, or changes which anions are bonded to each other. It keeps its charge all the way, and in r²SCAN has a barrier back of at least 0.15 eV. Ways on which the charge leaves for a band weren't aimed at, and don't count. An oxide ion often moves by pushing on the next, so any O within 3 Å of it may make that move. But where the spare's own place moves no more than 1.5 Å, it's called a rearrangement, and isn't ranked among the ion's hops. A peroxide's paths were searched without spin, so a lower one on which its two holes part would be missed. A hop's barrier is r²SCAN's highest saddle over the start, with no zero-point energy or correction for images. Where it has several, those within 0.1 eV of that one were tested too, and some lower ones, as where its prefactor is large. So was every saddle at which a peroxide's bond is over 1.6 Å long, or shared with a third O, as the hybrids raise those. Its rate adds the waiting time over any of them that lengthens the wait by a quarter or more in some method. An untested one may still be the slowest. A rate is along that one way, and counts no time in any minimum but the start. A hop's end may fall further. A single hop may be undone, so these aren't the activation energies of diffusion. A hop is a site's lowest of its sort in r²SCAN, even where the defect would sooner ionise. A site has no value where none of that sort was converged, and may have none where its search suggests a lower one, so those that have one needn't be typical. Nor has it one in a method in which the hop is shallow, with a filled level at its start or a counted saddle over the conduction edge or within 0.3 eV of it. Of a site's hops that end with the same sort of bonds among anions, only the lowest counts, and none does where a lower way was left unjoined. Rates are from harmonic transition-state theory with quantum modes and no thermal expansion, times Skodje and Truhlar's tunnelling factor for a parabolic barrier. A prefactor is one saddle's rate divided by exp(−barrier/kT), so it includes the zero-point energy, which the barrier leaves out. Every method's rate has r²SCAN's prefactor, in which any other mode within 15 cm⁻¹ of zero counts as 15. Two sites that lead to one form and hop count once. The methods share their sites, so they can agree on a difference that is only the sites' scatter. At 14 sites of seven such defects in two compositions, r²SCAN's search was repeated with about twice the starts and paths. Two, of F and Cl in an O's place, found lower starts and hadn't ended. Of the others' 14 lowest barriers, eight stayed within 0.05 eV, and six fell, by 3 to 23%, so a lower hop is often missed. Converged again in cells four times as large, in r²SCAN at the lower cutoff, 13 barriers moved by 0.06 eV (root mean square; 4% of their mean), and one of them by about 20%. Another, which moves 26 atoms, didn't converge there. At the same structures, 94 r²SCAN barriers, none of them O₂'s, differed in VASP by 0.05 eV (root mean square; 4% of their mean), and the oxide ion's by 9%. Against the RPA at the same structures, 131 barriers of F, Cl, N₂ and the oxide ion differed by 8% in r²SCAN, 4% in HSE06, 5% in DD-PBE0 and 14% in HISS (root mean squares, over their mean of 1.3 eV). But 31 of a peroxide were on average 5% under the RPA's in r²SCAN, and 28% over it in HSE06, 33% in DD-PBE0 and 55% in HISS. These defects' prefactors weren't tested, and nor was the harmonic approximation. We know of no measured barrier or rate that is surely this defect's, so these values are unchecked."], "members": [{"member": "In:Ga:Zn = 1:1:0, cooled at 10 K/ps", "note": "Over 13 of 16 sites, with a standard error of about 0.59. At 5 of them, in some method and with electrons at the conduction edge, the defect may sooner change its charge.", "r²SCAN": 7.2, "HSE06": 7.2, "DD-PBE0": 7.1, "HISS": 6.8, "HSE06, relaxed": 7.2}, {"member": "In:Ga:Zn = 1:1:1, cooled at 10 K/ps", "note": "Over 25 of 32 sites, with a standard error of about 0.45. At 4 of them, in some method and with electrons at the conduction edge, the defect may sooner change its charge.", "r²SCAN": 7.1, "HSE06": 6.8, "DD-PBE0": 6.6, "HISS": 6.1, "HSE06, relaxed": 6.8}, {"member": "In:Ga:Zn = 1:1:2, cooled at 30 K/ps", "note": "Over 13 of 16 sites, with a standard error of about 0.68. At 2 of them, in some method and with electrons at the conduction edge, the defect may sooner change its charge.", "r²SCAN": 7.4, "HSE06": 7.1, "DD-PBE0": 7.0, "HISS": 6.6, "HSE06, relaxed": 7.1}, {"member": "In:Ga:Zn = 1:1:4, cooled at 10 K/ps", "note": "Over 10 of 12 sites, with a standard error of about 0.61.", "r²SCAN": 7.5, "HSE06": 7.4, "DD-PBE0": 7.4, "HISS": 7.4, "HSE06, relaxed": 7.3}], "agreement": {"margin": 0.96, "all methods": {"on_each_member's_sign": {"agree": 4, "disagree": 0}, "on_each_pair's_order": {"agree": 0, "disagree": 0, "too_close_to_tell": 6}}, "HSE06 against r²SCAN": {"on_each_member's_sign": {"agree": 4, "disagree": 0}, "on_each_pair's_order": {"agree": 0, "disagree": 0, "too_close_to_tell": 6}, "mean_difference": -0.175, "mean_absolute_difference_as_percent_of_the_mean_size": 2.4, "mean_absolute_difference_in_changes_between_members_as_percent_of_their_mean_size": null}, "DD-PBE0 against r²SCAN": {"on_each_member's_sign": {"agree": 4, "disagree": 0}, "on_each_pair's_order": {"agree": 0, "disagree": 0, "too_close_to_tell": 6}, "mean_difference": -0.275, "mean_absolute_difference_as_percent_of_the_mean_size": 3.8, "mean_absolute_difference_in_changes_between_members_as_percent_of_their_mean_size": null}, "HISS against r²SCAN": {"on_each_member's_sign": {"agree": 4, "disagree": 0}, "on_each_pair's_order": {"agree": 0, "disagree": 0, "too_close_to_tell": 6}, "mean_difference": -0.575, "mean_absolute_difference_as_percent_of_the_mean_size": 7.9, "mean_absolute_difference_in_changes_between_members_as_percent_of_their_mean_size": null}, "HSE06, relaxed against r²SCAN": {"on_each_member's_sign": {"agree": 4, "disagree": 0}, "on_each_pair's_order": {"agree": 0, "disagree": 0, "too_close_to_tell": 6}, "mean_difference": -0.2, "mean_absolute_difference_as_percent_of_the_mean_size": 2.7, "mean_absolute_difference_in_changes_between_members_as_percent_of_their_mean_size": null}}}, {"quantity": "the mean over sites of the barrier of the lowest hop found at charge 0 (the O–O bond passes to another pair of O), in eV", "methods_and_checks": ["Plane-wave PAW DFT in our DFT code, in periodic amorphous cells of about 72 metal atoms that a learned potential quenched and r²SCAN relaxed. r²SCAN found the structures, and the hybrids are single points there. DD-PBE0 has 1/ε∞ of exact exchange, and HISS is a double range-separated hybrid. Each site is an O that was chosen at random, apart from its cell's others. \"HSE06, relaxed\" is no single point, but has each structure converged again in HSE06. At each charge DFT relaxed starting structures about the site. Where a first round of those gave a form of the wanted sort, with an even number of electrons, a learned potential proposed more. The lowest form of that sort was taken, which needn't be the lowest in the cell. Where hops were searched, it then settled, step by step, into any lower minimum that it reaches with its charge kept, either over less than 0.2 eV or, if that minimum is no hop away, by a way no higher than its lowest hop. The film wasn't annealed about it. At −2 the added O is an oxide ion like the rest, and is taken to be the one that is left over when all O are matched to the perfect film's sites by the least movement. At 0 two O are bonded, as a peroxide. The first starts lay within about 3.5 Å of the chosen O, and were followed wherever they relaxed to. The charge −1, which has one hole within 4.2 Å of the added O, was searched from their forms. A single hole counts as trapped if two atoms have at least 0.45 of its spin in r²SCAN, by Hirshfeld's moments. r²SCAN tends to spread a hole, and to distort the film too little about it. It may find none where a hybrid would, and the hybrids' single points may bind one too weakly. That, or a missed form, would make the correlation energy U too low. So a hole was also relaxed in HSE06 directly, with the metals pushed back from one O near the defect, and the spin set there. It began from r²SCAN's lowest minimum, or from the form with no hole, and r²SCAN's starts may include its result. In \"HSE06, relaxed\", levels and comparisons between sites take the lower of the two forms, unless that hole went over 4.2 Å away. Where it's over 0.1 eV the lower, those comparisons leave out the other methods' values that involve this charge, as a film's means always do. They leave out those values in every method where HSE06's hole didn't stay at the defect, and r²SCAN's lies over 0.2 eV above one that spread or went elsewhere. A hop moves the defect by over 1.5 Å, or changes which anions are bonded to each other. It keeps its charge all the way, and in r²SCAN has a barrier back of at least 0.15 eV. Ways on which the charge leaves for a band weren't aimed at, and don't count. An oxide ion often moves by pushing on the next, so any O within 3 Å of it may make that move. But where the spare's own place moves no more than 1.5 Å, it's called a rearrangement, and isn't ranked among the ion's hops. A peroxide's paths were searched without spin, so a lower one on which its two holes part would be missed. A hop's barrier is r²SCAN's highest saddle over the start, with no zero-point energy or correction for images. Where it has several, those within 0.1 eV of that one were tested too, and some lower ones, as where its prefactor is large. So was every saddle at which a peroxide's bond is over 1.6 Å long, or shared with a third O, as the hybrids raise those. Its rate adds the waiting time over any of them that lengthens the wait by a quarter or more in some method. An untested one may still be the slowest. A rate is along that one way, and counts no time in any minimum but the start. A hop's end may fall further. A single hop may be undone, so these aren't the activation energies of diffusion. A hop is a site's lowest of its sort in r²SCAN, even where the defect would sooner ionise. A site has no value where none of that sort was converged, and may have none where its search suggests a lower one, so those that have one needn't be typical. Nor has it one in a method in which the hop is shallow, with a filled level at its start or a counted saddle over the conduction edge or within 0.3 eV of it. Of a site's hops that end with the same sort of bonds among anions, only the lowest counts, and none does where a lower way was left unjoined. Two sites that lead to one form and hop count once. The methods share their sites, so they can agree on a difference that is only the sites' scatter. At 14 sites of seven such defects in two compositions, r²SCAN's search was repeated with about twice the starts and paths. Two, of F and Cl in an O's place, found lower starts and hadn't ended. Of the others' 14 lowest barriers, eight stayed within 0.05 eV, and six fell, by 3 to 23%, so a lower hop is often missed. Converged again in cells four times as large, in r²SCAN at the lower cutoff, 13 barriers moved by 0.06 eV (root mean square; 4% of their mean), and one of them by about 20%. Another, which moves 26 atoms, didn't converge there. At the same structures, 94 r²SCAN barriers, none of them O₂'s, differed in VASP by 0.05 eV (root mean square; 4% of their mean), and the oxide ion's by 9%. Against the RPA at the same structures, 131 barriers of F, Cl, N₂ and the oxide ion differed by 8% in r²SCAN, 4% in HSE06, 5% in DD-PBE0 and 14% in HISS (root mean squares, over their mean of 1.3 eV). But 31 of a peroxide were on average 5% under the RPA's in r²SCAN, and 28% over it in HSE06, 33% in DD-PBE0 and 55% in HISS. These defects' prefactors weren't tested, and nor was the harmonic approximation. We know of no measured barrier or rate that is surely this defect's, so these values are unchecked."], "members": [{"member": "In:Ga:Zn = 1:1:0, cooled at 10 K/ps", "note": "Over 16 of 16 sites, with a standard error of about 0.07. At 16 of them, in some method and with electrons at the conduction edge, the defect may sooner change its charge.", "r²SCAN": 0.9, "HSE06": 1.24, "DD-PBE0": 1.29, "HISS": 1.52, "HSE06, relaxed": 1.24}, {"member": "In:Ga:Zn = 1:1:1, cooled at 10 K/ps", "note": "Over 30 of 32 sites, with a standard error of about 0.04. At 30 of them, in some method and with electrons at the conduction edge, the defect may sooner change its charge.", "r²SCAN": 0.93, "HSE06": 1.31, "DD-PBE0": 1.38, "HISS": 1.64, "HSE06, relaxed": 1.31}, {"member": "In:Ga:Zn = 1:1:2, cooled at 30 K/ps", "note": "Over 15 of 16 sites, with a standard error of about 0.05. At 15 of them, in some method and with electrons at the conduction edge, the defect may sooner change its charge.", "r²SCAN": 1.03, "HSE06": 1.45, "DD-PBE0": 1.53, "HISS": 1.8, "HSE06, relaxed": 1.45}, {"member": "In:Ga:Zn = 1:1:4, cooled at 10 K/ps", "note": "Over 12 of 12 sites, with a standard error of about 0.10. At 12 of them, in some method and with electrons at the conduction edge, the defect may sooner change its charge.", "r²SCAN": 1.0, "HSE06": 1.4, "DD-PBE0": 1.46, "HISS": 1.71, "HSE06, relaxed": 1.39}], "agreement": {"margin": 0.14, "all methods": {"on_each_member's_sign": {"agree": 4, "disagree": 0}, "on_each_pair's_order": {"agree": 0, "disagree": 0, "too_close_to_tell": 6}}, "HSE06 against r²SCAN": {"on_each_member's_sign": {"agree": 4, "disagree": 0}, "on_each_pair's_order": {"agree": 0, "disagree": 0, "too_close_to_tell": 6}, "mean_difference": 0.385, "mean_absolute_difference_as_percent_of_the_mean_size": 39.9, "mean_absolute_difference_in_changes_between_members_as_percent_of_their_mean_size": null}, "DD-PBE0 against r²SCAN": {"on_each_member's_sign": {"agree": 4, "disagree": 0}, "on_each_pair's_order": {"agree": 0, "disagree": 0, "too_close_to_tell": 6}, "mean_difference": 0.45, "mean_absolute_difference_as_percent_of_the_mean_size": 46.6, "mean_absolute_difference_in_changes_between_members_as_percent_of_their_mean_size": null}, "HISS against r²SCAN": {"on_each_member's_sign": {"agree": 4, "disagree": 0}, "on_each_pair's_order": {"agree": 0, "disagree": 0, "too_close_to_tell": 6}, "mean_difference": 0.702, "mean_absolute_difference_as_percent_of_the_mean_size": 72.8, "mean_absolute_difference_in_changes_between_members_as_percent_of_their_mean_size": null}, "HSE06, relaxed against r²SCAN": {"on_each_member's_sign": {"agree": 4, "disagree": 0}, "on_each_pair's_order": {"agree": 0, "disagree": 0, "too_close_to_tell": 6}, "mean_difference": 0.382, "mean_absolute_difference_as_percent_of_the_mean_size": 39.6, "mean_absolute_difference_in_changes_between_members_as_percent_of_their_mean_size": null}}}, {"quantity": "the mean over sites of log10 of the rate per second of the lowest hop found at charge 0 (the O–O bond passes to another pair of O), at 400 °C", "methods_and_checks": ["Plane-wave PAW DFT in our DFT code, in periodic amorphous cells of about 72 metal atoms that a learned potential quenched and r²SCAN relaxed. r²SCAN found the structures, and the hybrids are single points there. DD-PBE0 has 1/ε∞ of exact exchange, and HISS is a double range-separated hybrid. Each site is an O that was chosen at random, apart from its cell's others. \"HSE06, relaxed\" is no single point, but has each structure converged again in HSE06. At each charge DFT relaxed starting structures about the site. Where a first round of those gave a form of the wanted sort, with an even number of electrons, a learned potential proposed more. The lowest form of that sort was taken, which needn't be the lowest in the cell. Where hops were searched, it then settled, step by step, into any lower minimum that it reaches with its charge kept, either over less than 0.2 eV or, if that minimum is no hop away, by a way no higher than its lowest hop. The film wasn't annealed about it. At −2 the added O is an oxide ion like the rest, and is taken to be the one that is left over when all O are matched to the perfect film's sites by the least movement. At 0 two O are bonded, as a peroxide. The first starts lay within about 3.5 Å of the chosen O, and were followed wherever they relaxed to. The charge −1, which has one hole within 4.2 Å of the added O, was searched from their forms. A single hole counts as trapped if two atoms have at least 0.45 of its spin in r²SCAN, by Hirshfeld's moments. r²SCAN tends to spread a hole, and to distort the film too little about it. It may find none where a hybrid would, and the hybrids' single points may bind one too weakly. That, or a missed form, would make the correlation energy U too low. So a hole was also relaxed in HSE06 directly, with the metals pushed back from one O near the defect, and the spin set there. It began from r²SCAN's lowest minimum, or from the form with no hole, and r²SCAN's starts may include its result. In \"HSE06, relaxed\", levels and comparisons between sites take the lower of the two forms, unless that hole went over 4.2 Å away. Where it's over 0.1 eV the lower, those comparisons leave out the other methods' values that involve this charge, as a film's means always do. They leave out those values in every method where HSE06's hole didn't stay at the defect, and r²SCAN's lies over 0.2 eV above one that spread or went elsewhere. A hop moves the defect by over 1.5 Å, or changes which anions are bonded to each other. It keeps its charge all the way, and in r²SCAN has a barrier back of at least 0.15 eV. Ways on which the charge leaves for a band weren't aimed at, and don't count. An oxide ion often moves by pushing on the next, so any O within 3 Å of it may make that move. But where the spare's own place moves no more than 1.5 Å, it's called a rearrangement, and isn't ranked among the ion's hops. A peroxide's paths were searched without spin, so a lower one on which its two holes part would be missed. A hop's barrier is r²SCAN's highest saddle over the start, with no zero-point energy or correction for images. Where it has several, those within 0.1 eV of that one were tested too, and some lower ones, as where its prefactor is large. So was every saddle at which a peroxide's bond is over 1.6 Å long, or shared with a third O, as the hybrids raise those. Its rate adds the waiting time over any of them that lengthens the wait by a quarter or more in some method. An untested one may still be the slowest. A rate is along that one way, and counts no time in any minimum but the start. A hop's end may fall further. A single hop may be undone, so these aren't the activation energies of diffusion. A hop is a site's lowest of its sort in r²SCAN, even where the defect would sooner ionise. A site has no value where none of that sort was converged, and may have none where its search suggests a lower one, so those that have one needn't be typical. Nor has it one in a method in which the hop is shallow, with a filled level at its start or a counted saddle over the conduction edge or within 0.3 eV of it. Of a site's hops that end with the same sort of bonds among anions, only the lowest counts, and none does where a lower way was left unjoined. Rates are from harmonic transition-state theory with quantum modes and no thermal expansion, times Skodje and Truhlar's tunnelling factor for a parabolic barrier. A prefactor is one saddle's rate divided by exp(−barrier/kT), so it includes the zero-point energy, which the barrier leaves out. Every method's rate has r²SCAN's prefactor, in which any other mode within 15 cm⁻¹ of zero counts as 15. Two sites that lead to one form and hop count once. The methods share their sites, so they can agree on a difference that is only the sites' scatter. At 14 sites of seven such defects in two compositions, r²SCAN's search was repeated with about twice the starts and paths. Two, of F and Cl in an O's place, found lower starts and hadn't ended. Of the others' 14 lowest barriers, eight stayed within 0.05 eV, and six fell, by 3 to 23%, so a lower hop is often missed. Converged again in cells four times as large, in r²SCAN at the lower cutoff, 13 barriers moved by 0.06 eV (root mean square; 4% of their mean), and one of them by about 20%. Another, which moves 26 atoms, didn't converge there. At the same structures, 94 r²SCAN barriers, none of them O₂'s, differed in VASP by 0.05 eV (root mean square; 4% of their mean), and the oxide ion's by 9%. Against the RPA at the same structures, 131 barriers of F, Cl, N₂ and the oxide ion differed by 8% in r²SCAN, 4% in HSE06, 5% in DD-PBE0 and 14% in HISS (root mean squares, over their mean of 1.3 eV). But 31 of a peroxide were on average 5% under the RPA's in r²SCAN, and 28% over it in HSE06, 33% in DD-PBE0 and 55% in HISS. These defects' prefactors weren't tested, and nor was the harmonic approximation. We know of no measured barrier or rate that is surely this defect's, so these values are unchecked."], "members": [{"member": "In:Ga:Zn = 1:1:0, cooled at 10 K/ps", "note": "Over 16 of 16 sites, with a standard error of about 0.40. At 16 of them, in some method and with electrons at the conduction edge, the defect may sooner change its charge.", "r²SCAN": 6.3, "HSE06": 3.7, "DD-PBE0": 3.2, "HISS": 1.4, "HSE06, relaxed": 3.6}, {"member": "In:Ga:Zn = 1:1:1, cooled at 10 K/ps", "note": "Over 30 of 32 sites, with a standard error of about 0.27. At 30 of them, in some method and with electrons at the conduction edge, the defect may sooner change its charge.", "r²SCAN": 6.1, "HSE06": 3.2, "DD-PBE0": 2.7, "HISS": 0.6, "HSE06, relaxed": 3.1}, {"member": "In:Ga:Zn = 1:1:2, cooled at 30 K/ps", "note": "Over 15 of 16 sites, with a standard error of about 0.30. At 15 of them, in some method and with electrons at the conduction edge, the defect may sooner change its charge.", "r²SCAN": 5.7, "HSE06": 2.5, "DD-PBE0": 1.9, "HISS": -0.1, "HSE06, relaxed": 2.5}, {"member": "In:Ga:Zn = 1:1:4, cooled at 10 K/ps", "note": "Over 12 of 12 sites, with a standard error of about 0.51. At 12 of them, in some method and with electrons at the conduction edge, the defect may sooner change its charge.", "r²SCAN": 6.0, "HSE06": 2.8, "DD-PBE0": 2.4, "HISS": 0.4, "HSE06, relaxed": 2.9}], "agreement": {"margin": 0.73, "all methods": {"on_each_member's_sign": {"agree": 1, "disagree": 0, "too_close_to_tell": 3}, "on_each_pair's_order": {"agree": 0, "disagree": 0, "too_close_to_tell": 6}}, "HSE06 against r²SCAN": {"on_each_member's_sign": {"agree": 4, "disagree": 0}, "on_each_pair's_order": {"agree": 0, "disagree": 0, "too_close_to_tell": 6}, "mean_difference": -2.97, "mean_absolute_difference_as_percent_of_the_mean_size": 49.4, "mean_absolute_difference_in_changes_between_members_as_percent_of_their_mean_size": null}, "DD-PBE0 against r²SCAN": {"on_each_member's_sign": {"agree": 4, "disagree": 0}, "on_each_pair's_order": {"agree": 0, "disagree": 0, "too_close_to_tell": 6}, "mean_difference": -3.47, "mean_absolute_difference_as_percent_of_the_mean_size": 57.7, "mean_absolute_difference_in_changes_between_members_as_percent_of_their_mean_size": null}, "HISS against r²SCAN": {"on_each_member's_sign": {"agree": 1, "disagree": 0, "too_close_to_tell": 3}, "on_each_pair's_order": {"agree": 0, "disagree": 0, "too_close_to_tell": 6}, "mean_difference": -5.45, "mean_absolute_difference_as_percent_of_the_mean_size": 90.5, "mean_absolute_difference_in_changes_between_members_as_percent_of_their_mean_size": null}, "HSE06, relaxed against r²SCAN": {"on_each_member's_sign": {"agree": 4, "disagree": 0}, "on_each_pair's_order": {"agree": 0, "disagree": 0, "too_close_to_tell": 6}, "mean_difference": -3.0, "mean_absolute_difference_as_percent_of_the_mean_size": 49.8, "mean_absolute_difference_in_changes_between_members_as_percent_of_their_mean_size": null}}}, {"quantity": "the mean over sites of the level (0/−2) from the conduction edge, in eV", "methods_and_checks": ["Plane-wave PAW DFT in our DFT code, in periodic amorphous cells of about 72 metal atoms that a learned potential quenched and r²SCAN relaxed. r²SCAN found the structures, and the hybrids are single points there. DD-PBE0 has 1/ε∞ of exact exchange, and HISS is a double range-separated hybrid. Each site is an O that was chosen at random, apart from its cell's others. \"HSE06, relaxed\" is no single point, but has each structure converged again in HSE06. At each charge DFT relaxed starting structures about the site. Where a first round of those gave a form of the wanted sort, with an even number of electrons, a learned potential proposed more. The lowest form of that sort was taken, which needn't be the lowest in the cell. Where hops were searched, it then settled, step by step, into any lower minimum that it reaches with its charge kept, either over less than 0.2 eV or, if that minimum is no hop away, by a way no higher than its lowest hop. The film wasn't annealed about it. At −2 the added O is an oxide ion like the rest, and is taken to be the one that is left over when all O are matched to the perfect film's sites by the least movement. At 0 two O are bonded, as a peroxide. The first starts lay within about 3.5 Å of the chosen O, and were followed wherever they relaxed to. The charge −1, which has one hole within 4.2 Å of the added O, was searched from their forms. A single hole counts as trapped if two atoms have at least 0.45 of its spin in r²SCAN, by Hirshfeld's moments. r²SCAN tends to spread a hole, and to distort the film too little about it. It may find none where a hybrid would, and the hybrids' single points may bind one too weakly. That, or a missed form, would make the correlation energy U too low. So a hole was also relaxed in HSE06 directly, with the metals pushed back from one O near the defect, and the spin set there. It began from r²SCAN's lowest minimum, or from the form with no hole, and r²SCAN's starts may include its result. In \"HSE06, relaxed\", levels and comparisons between sites take the lower of the two forms, unless that hole went over 4.2 Å away. Where it's over 0.1 eV the lower, those comparisons leave out the other methods' values that involve this charge, as a film's means always do. They leave out those values in every method where HSE06's hole didn't stay at the defect, and r²SCAN's lies over 0.2 eV above one that spread or went elsewhere. A formation energy has the Fermi level at the same method's conduction edge, counts O from ½O₂ at rest, and has Kumagai and Oba's correction for a charge's images. A level (q/q′) is the Fermi level at which those charges' lowest forms tie. Unless they say otherwise, levels are counted from the same method's conduction edge in the perfect cell, with its atoms at rest, so a positive one is in the band. The valence edge is that cell's highest filled level, and a level under it means that the holes would rather be in the band. Two charges' forms may lie at different places, and what is calculated from both then includes the energy of that move. A site that has no such form, as one that traps nothing, has no value. Two sites that lead to one form count once. The methods share their sites, so they can agree on a difference that is only the sites' scatter. At 30 sites of ten such defects in three compositions, r²SCAN's search was repeated with up to twice the starts and other random shakes. Of their 55 forms, 51 kept their energy within 0.05 eV. The other four differed by 0.3 to 0.5 eV (20 to 35% of r²SCAN's mean gap), two each way, so a search can miss a lower form. In cells four times as large, relaxed again in r²SCAN at the lower cutoff and with no new search, 55 formation energies moved by 0.13 eV, and 39 levels by 0.12 (root mean squares; both about 9% of that gap). Those of charged added O, of two holes and of two trapped electrons moved by up to 0.5. At the same structures, 16 r²SCAN levels differed in VASP by 0.04 eV, and 47 formation energies by 0.08 (root mean squares; 3 and 6% of that gap). From each method's conduction edge, 27 two-electron levels of added O, and of N, F or Cl in an O's place, lay on average 0.60 eV higher in r²SCAN than in the RPA with G₀W₀'s edge, and 0.42 higher in HSE06 (20 and 14% of G₀W₀'s gap). DD-PBE0's and HISS's differed from the RPA's by 2 and 4% of it (root mean squares). No energy or level of this defect in an amorphous film was compared with a measurement, so those and their trends with composition are unchecked. We found no sound measured energy of a peroxide of In, Ga or Zn. In crystals, the enthalpies of making Li₂O₂, SrO₂ and BaO₂ from their metals' oxides and O₂ were compared with measured ones, at 298 K and with r²SCAN's harmonic modes. HSE06's were too high by 0.29 eV for each added O (a root mean square; 49% of their size), which misses our bar of 0.2 eV, DD-PBE0's by 49%, HISS's by 41% and r²SCAN's by 27%. HSE06's changes between metals were off by 17% of the measured changes, within our bar of 50%. HSE06's gap of amorphous InGaZnO₄ is 21% under measured ones, and DD-PBE0's and HISS's are 8 to 9% over."], "members": [{"member": "In:Ga:Zn = 1:1:0, cooled at 10 K/ps", "note": "Over 16 of 16 sites, with a standard error of about 0.05. Hops were searched at 16 sites, which lets a form settle lower.", "r²SCAN": -0.87, "HSE06": -0.99, "DD-PBE0": -1.39, "HISS": -1.37, "HSE06, relaxed": -1.02}, {"member": "In:Ga:Zn = 1:1:1, cooled at 10 K/ps", "note": "Over 31 of 32 sites, with a standard error of about 0.04. Hops were searched at 30 sites, which lets a form settle lower.", "r²SCAN": -0.9, "HSE06": -1.07, "DD-PBE0": -1.48, "HISS": -1.49, "HSE06, relaxed": -1.09}, {"member": "In:Ga:Zn = 1:1:2, cooled at 30 K/ps", "note": "Over 15 of 16 sites, with a standard error of about 0.06. Hops were searched at 15 sites, which lets a form settle lower.", "r²SCAN": -0.89, "HSE06": -1.09, "DD-PBE0": -1.51, "HISS": -1.51, "HSE06, relaxed": -1.11}, {"member": "In:Ga:Zn = 1:1:4, cooled at 10 K/ps", "note": "Over 12 of 12 sites, with a standard error of about 0.08. Hops were searched at 12 sites, which lets a form settle lower.", "r²SCAN": -0.86, "HSE06": -1.05, "DD-PBE0": -1.43, "HISS": -1.44, "HSE06, relaxed": -1.07}], "agreement": {"margin": 0.11, "all methods": {"on_each_member's_sign": {"agree": 4, "disagree": 0}, "on_each_pair's_order": {"agree": 0, "disagree": 0, "too_close_to_tell": 6}}, "HSE06 against r²SCAN": {"on_each_member's_sign": {"agree": 4, "disagree": 0}, "on_each_pair's_order": {"agree": 0, "disagree": 0, "too_close_to_tell": 6}, "mean_difference": -0.17, "mean_absolute_difference_as_percent_of_the_mean_size": 19.3, "mean_absolute_difference_in_changes_between_members_as_percent_of_their_mean_size": null}, "DD-PBE0 against r²SCAN": {"on_each_member's_sign": {"agree": 4, "disagree": 0}, "on_each_pair's_order": {"agree": 0, "disagree": 0, "too_close_to_tell": 6}, "mean_difference": -0.573, "mean_absolute_difference_as_percent_of_the_mean_size": 65.1, "mean_absolute_difference_in_changes_between_members_as_percent_of_their_mean_size": null}, "HISS against r²SCAN": {"on_each_member's_sign": {"agree": 4, "disagree": 0}, "on_each_pair's_order": {"agree": 0, "disagree": 0, "too_close_to_tell": 6}, "mean_difference": -0.573, "mean_absolute_difference_as_percent_of_the_mean_size": 65.1, "mean_absolute_difference_in_changes_between_members_as_percent_of_their_mean_size": null}, "HSE06, relaxed against r²SCAN": {"on_each_member's_sign": {"agree": 4, "disagree": 0}, "on_each_pair's_order": {"agree": 0, "disagree": 0, "too_close_to_tell": 6}, "mean_difference": -0.193, "mean_absolute_difference_as_percent_of_the_mean_size": 21.9, "mean_absolute_difference_in_changes_between_members_as_percent_of_their_mean_size": null}}}, {"quantity": "the mean over sites of the level (0/−1) from the conduction edge, in eV", "methods_and_checks": ["Plane-wave PAW DFT in our DFT code, in periodic amorphous cells of about 72 metal atoms that a learned potential quenched and r²SCAN relaxed. r²SCAN found the structures, and the hybrids are single points there. DD-PBE0 has 1/ε∞ of exact exchange, and HISS is a double range-separated hybrid. Each site is an O that was chosen at random, apart from its cell's others. \"HSE06, relaxed\" is no single point, but has each structure converged again in HSE06. At each charge DFT relaxed starting structures about the site. Where a first round of those gave a form of the wanted sort, with an even number of electrons, a learned potential proposed more. The lowest form of that sort was taken, which needn't be the lowest in the cell. Where hops were searched, it then settled, step by step, into any lower minimum that it reaches with its charge kept, either over less than 0.2 eV or, if that minimum is no hop away, by a way no higher than its lowest hop. The film wasn't annealed about it. At −2 the added O is an oxide ion like the rest, and is taken to be the one that is left over when all O are matched to the perfect film's sites by the least movement. At 0 two O are bonded, as a peroxide. The first starts lay within about 3.5 Å of the chosen O, and were followed wherever they relaxed to. The charge −1, which has one hole within 4.2 Å of the added O, was searched from their forms. A single hole counts as trapped if two atoms have at least 0.45 of its spin in r²SCAN, by Hirshfeld's moments. r²SCAN tends to spread a hole, and to distort the film too little about it. It may find none where a hybrid would, and the hybrids' single points may bind one too weakly. That, or a missed form, would make the correlation energy U too low. So a hole was also relaxed in HSE06 directly, with the metals pushed back from one O near the defect, and the spin set there. It began from r²SCAN's lowest minimum, or from the form with no hole, and r²SCAN's starts may include its result. In \"HSE06, relaxed\", levels and comparisons between sites take the lower of the two forms, unless that hole went over 4.2 Å away. Where it's over 0.1 eV the lower, those comparisons leave out the other methods' values that involve this charge, as a film's means always do. They leave out those values in every method where HSE06's hole didn't stay at the defect, and r²SCAN's lies over 0.2 eV above one that spread or went elsewhere. A formation energy has the Fermi level at the same method's conduction edge, counts O from ½O₂ at rest, and has Kumagai and Oba's correction for a charge's images. A level (q/q′) is the Fermi level at which those charges' lowest forms tie. Unless they say otherwise, levels are counted from the same method's conduction edge in the perfect cell, with its atoms at rest, so a positive one is in the band. The valence edge is that cell's highest filled level, and a level under it means that the holes would rather be in the band. Two charges' forms may lie at different places, and what is calculated from both then includes the energy of that move. A site that has no such form, as one that traps nothing, has no value. Two sites that lead to one form count once. The methods share their sites, so they can agree on a difference that is only the sites' scatter. At 30 sites of ten such defects in three compositions, r²SCAN's search was repeated with up to twice the starts and other random shakes. Of their 55 forms, 51 kept their energy within 0.05 eV. The other four differed by 0.3 to 0.5 eV (20 to 35% of r²SCAN's mean gap), two each way, so a search can miss a lower form. In cells four times as large, relaxed again in r²SCAN at the lower cutoff and with no new search, 55 formation energies moved by 0.13 eV, and 39 levels by 0.12 (root mean squares; both about 9% of that gap). Those of charged added O, of two holes and of two trapped electrons moved by up to 0.5. At the same structures, 16 r²SCAN levels differed in VASP by 0.04 eV, and 47 formation energies by 0.08 (root mean squares; 3 and 6% of that gap). From each method's conduction edge, 27 two-electron levels of added O, and of N, F or Cl in an O's place, lay on average 0.60 eV higher in r²SCAN than in the RPA with G₀W₀'s edge, and 0.42 higher in HSE06 (20 and 14% of G₀W₀'s gap). DD-PBE0's and HISS's differed from the RPA's by 2 and 4% of it (root mean squares). No energy or level of this defect in an amorphous film was compared with a measurement, so those and their trends with composition are unchecked. We found no sound measured energy of a peroxide of In, Ga or Zn. In crystals, the enthalpies of making Li₂O₂, SrO₂ and BaO₂ from their metals' oxides and O₂ were compared with measured ones, at 298 K and with r²SCAN's harmonic modes. HSE06's were too high by 0.29 eV for each added O (a root mean square; 49% of their size), which misses our bar of 0.2 eV, DD-PBE0's by 49%, HISS's by 41% and r²SCAN's by 27%. HSE06's changes between metals were off by 17% of the measured changes, within our bar of 50%. HSE06's gap of amorphous InGaZnO₄ is 21% under measured ones, and DD-PBE0's and HISS's are 8 to 9% over."], "members": [{"member": "In:Ga:Zn = 1:1:0, cooled at 10 K/ps", "note": "Over 16 of 16 sites, with a standard error of about 0.08. Hops were searched at 16 sites, which lets a form settle lower.", "HSE06, relaxed": -0.67}, {"member": "In:Ga:Zn = 1:1:1, cooled at 10 K/ps", "note": "Over 31 of 32 sites, with a standard error of about 0.07. Hops were searched at 30 sites, which lets a form settle lower.", "HSE06, relaxed": -0.68}, {"member": "In:Ga:Zn = 1:1:2, cooled at 30 K/ps", "note": "Over 16 of 16 sites, with a standard error of about 0.10. Hops were searched at 15 sites, which lets a form settle lower.", "HSE06, relaxed": -0.69}, {"member": "In:Ga:Zn = 1:1:4, cooled at 10 K/ps", "note": "Over 12 of 12 sites, with a standard error of about 0.11. Hops were searched at 12 sites, which lets a form settle lower.", "HSE06, relaxed": -0.73}]}, {"quantity": "the mean over sites of the level (−1/−2) from the conduction edge, in eV", "methods_and_checks": ["Plane-wave PAW DFT in our DFT code, in periodic amorphous cells of about 72 metal atoms that a learned potential quenched and r²SCAN relaxed. r²SCAN found the structures, and the hybrids are single points there. DD-PBE0 has 1/ε∞ of exact exchange, and HISS is a double range-separated hybrid. Each site is an O that was chosen at random, apart from its cell's others. \"HSE06, relaxed\" is no single point, but has each structure converged again in HSE06. At each charge DFT relaxed starting structures about the site. Where a first round of those gave a form of the wanted sort, with an even number of electrons, a learned potential proposed more. The lowest form of that sort was taken, which needn't be the lowest in the cell. Where hops were searched, it then settled, step by step, into any lower minimum that it reaches with its charge kept, either over less than 0.2 eV or, if that minimum is no hop away, by a way no higher than its lowest hop. The film wasn't annealed about it. At −2 the added O is an oxide ion like the rest, and is taken to be the one that is left over when all O are matched to the perfect film's sites by the least movement. At 0 two O are bonded, as a peroxide. The first starts lay within about 3.5 Å of the chosen O, and were followed wherever they relaxed to. The charge −1, which has one hole within 4.2 Å of the added O, was searched from their forms. A single hole counts as trapped if two atoms have at least 0.45 of its spin in r²SCAN, by Hirshfeld's moments. r²SCAN tends to spread a hole, and to distort the film too little about it. It may find none where a hybrid would, and the hybrids' single points may bind one too weakly. That, or a missed form, would make the correlation energy U too low. So a hole was also relaxed in HSE06 directly, with the metals pushed back from one O near the defect, and the spin set there. It began from r²SCAN's lowest minimum, or from the form with no hole, and r²SCAN's starts may include its result. In \"HSE06, relaxed\", levels and comparisons between sites take the lower of the two forms, unless that hole went over 4.2 Å away. Where it's over 0.1 eV the lower, those comparisons leave out the other methods' values that involve this charge, as a film's means always do. They leave out those values in every method where HSE06's hole didn't stay at the defect, and r²SCAN's lies over 0.2 eV above one that spread or went elsewhere. A formation energy has the Fermi level at the same method's conduction edge, counts O from ½O₂ at rest, and has Kumagai and Oba's correction for a charge's images. A level (q/q′) is the Fermi level at which those charges' lowest forms tie. Unless they say otherwise, levels are counted from the same method's conduction edge in the perfect cell, with its atoms at rest, so a positive one is in the band. The valence edge is that cell's highest filled level, and a level under it means that the holes would rather be in the band. Two charges' forms may lie at different places, and what is calculated from both then includes the energy of that move. A site that has no such form, as one that traps nothing, has no value. Two sites that lead to one form count once. The methods share their sites, so they can agree on a difference that is only the sites' scatter. At 30 sites of ten such defects in three compositions, r²SCAN's search was repeated with up to twice the starts and other random shakes. Of their 55 forms, 51 kept their energy within 0.05 eV. The other four differed by 0.3 to 0.5 eV (20 to 35% of r²SCAN's mean gap), two each way, so a search can miss a lower form. In cells four times as large, relaxed again in r²SCAN at the lower cutoff and with no new search, 55 formation energies moved by 0.13 eV, and 39 levels by 0.12 (root mean squares; both about 9% of that gap). Those of charged added O, of two holes and of two trapped electrons moved by up to 0.5. At the same structures, 16 r²SCAN levels differed in VASP by 0.04 eV, and 47 formation energies by 0.08 (root mean squares; 3 and 6% of that gap). From each method's conduction edge, 27 two-electron levels of added O, and of N, F or Cl in an O's place, lay on average 0.60 eV higher in r²SCAN than in the RPA with G₀W₀'s edge, and 0.42 higher in HSE06 (20 and 14% of G₀W₀'s gap). DD-PBE0's and HISS's differed from the RPA's by 2 and 4% of it (root mean squares). No energy or level of this defect in an amorphous film was compared with a measurement, so those and their trends with composition are unchecked. We found no sound measured energy of a peroxide of In, Ga or Zn. In crystals, the enthalpies of making Li₂O₂, SrO₂ and BaO₂ from their metals' oxides and O₂ were compared with measured ones, at 298 K and with r²SCAN's harmonic modes. HSE06's were too high by 0.29 eV for each added O (a root mean square; 49% of their size), which misses our bar of 0.2 eV, DD-PBE0's by 49%, HISS's by 41% and r²SCAN's by 27%. HSE06's changes between metals were off by 17% of the measured changes, within our bar of 50%. HSE06's gap of amorphous InGaZnO₄ is 21% under measured ones, and DD-PBE0's and HISS's are 8 to 9% over."], "members": [{"member": "In:Ga:Zn = 1:1:0, cooled at 10 K/ps", "note": "Over 15 of 16 sites, with a standard error of about 0.08. Hops were searched at 16 sites, which lets a form settle lower.", "HSE06, relaxed": -1.37}, {"member": "In:Ga:Zn = 1:1:1, cooled at 10 K/ps", "note": "Over 27 of 32 sites, with a standard error of about 0.04. Hops were searched at 30 sites, which lets a form settle lower.", "HSE06, relaxed": -1.48}, {"member": "In:Ga:Zn = 1:1:2, cooled at 30 K/ps", "note": "Over 13 of 16 sites, with a standard error of about 0.07. Hops were searched at 15 sites, which lets a form settle lower.", "HSE06, relaxed": -1.49}, {"member": "In:Ga:Zn = 1:1:4, cooled at 10 K/ps", "note": "Over 12 of 12 sites, with a standard error of about 0.08. Hops were searched at 12 sites, which lets a form settle lower.", "HSE06, relaxed": -1.41}]}, {"quantity": "the mean over sites of the level (0/−2) over the valence edge, in eV", "methods_and_checks": ["Plane-wave PAW DFT in our DFT code, in periodic amorphous cells of about 72 metal atoms that a learned potential quenched and r²SCAN relaxed. r²SCAN found the structures, and the hybrids are single points there. DD-PBE0 has 1/ε∞ of exact exchange, and HISS is a double range-separated hybrid. Each site is an O that was chosen at random, apart from its cell's others. \"HSE06, relaxed\" is no single point, but has each structure converged again in HSE06. At each charge DFT relaxed starting structures about the site. Where a first round of those gave a form of the wanted sort, with an even number of electrons, a learned potential proposed more. The lowest form of that sort was taken, which needn't be the lowest in the cell. Where hops were searched, it then settled, step by step, into any lower minimum that it reaches with its charge kept, either over less than 0.2 eV or, if that minimum is no hop away, by a way no higher than its lowest hop. The film wasn't annealed about it. At −2 the added O is an oxide ion like the rest, and is taken to be the one that is left over when all O are matched to the perfect film's sites by the least movement. At 0 two O are bonded, as a peroxide. The first starts lay within about 3.5 Å of the chosen O, and were followed wherever they relaxed to. The charge −1, which has one hole within 4.2 Å of the added O, was searched from their forms. A single hole counts as trapped if two atoms have at least 0.45 of its spin in r²SCAN, by Hirshfeld's moments. r²SCAN tends to spread a hole, and to distort the film too little about it. It may find none where a hybrid would, and the hybrids' single points may bind one too weakly. That, or a missed form, would make the correlation energy U too low. So a hole was also relaxed in HSE06 directly, with the metals pushed back from one O near the defect, and the spin set there. It began from r²SCAN's lowest minimum, or from the form with no hole, and r²SCAN's starts may include its result. In \"HSE06, relaxed\", levels and comparisons between sites take the lower of the two forms, unless that hole went over 4.2 Å away. Where it's over 0.1 eV the lower, those comparisons leave out the other methods' values that involve this charge, as a film's means always do. They leave out those values in every method where HSE06's hole didn't stay at the defect, and r²SCAN's lies over 0.2 eV above one that spread or went elsewhere. A formation energy has the Fermi level at the same method's conduction edge, counts O from ½O₂ at rest, and has Kumagai and Oba's correction for a charge's images. A level (q/q′) is the Fermi level at which those charges' lowest forms tie. Unless they say otherwise, levels are counted from the same method's conduction edge in the perfect cell, with its atoms at rest, so a positive one is in the band. The valence edge is that cell's highest filled level, and a level under it means that the holes would rather be in the band. Two charges' forms may lie at different places, and what is calculated from both then includes the energy of that move. A site that has no such form, as one that traps nothing, has no value. Two sites that lead to one form count once. The methods share their sites, so they can agree on a difference that is only the sites' scatter. At 30 sites of ten such defects in three compositions, r²SCAN's search was repeated with up to twice the starts and other random shakes. Of their 55 forms, 51 kept their energy within 0.05 eV. The other four differed by 0.3 to 0.5 eV (20 to 35% of r²SCAN's mean gap), two each way, so a search can miss a lower form. In cells four times as large, relaxed again in r²SCAN at the lower cutoff and with no new search, 55 formation energies moved by 0.13 eV, and 39 levels by 0.12 (root mean squares; both about 9% of that gap). Those of charged added O, of two holes and of two trapped electrons moved by up to 0.5. At the same structures, 16 r²SCAN levels differed in VASP by 0.04 eV, and 47 formation energies by 0.08 (root mean squares; 3 and 6% of that gap). From each method's conduction edge, 27 two-electron levels of added O, and of N, F or Cl in an O's place, lay on average 0.60 eV higher in r²SCAN than in the RPA with G₀W₀'s edge, and 0.42 higher in HSE06 (20 and 14% of G₀W₀'s gap). DD-PBE0's and HISS's differed from the RPA's by 2 and 4% of it (root mean squares). No energy or level of this defect in an amorphous film was compared with a measurement, so those and their trends with composition are unchecked. We found no sound measured energy of a peroxide of In, Ga or Zn. In crystals, the enthalpies of making Li₂O₂, SrO₂ and BaO₂ from their metals' oxides and O₂ were compared with measured ones, at 298 K and with r²SCAN's harmonic modes. HSE06's were too high by 0.29 eV for each added O (a root mean square; 49% of their size), which misses our bar of 0.2 eV, DD-PBE0's by 49%, HISS's by 41% and r²SCAN's by 27%. HSE06's changes between metals were off by 17% of the measured changes, within our bar of 50%. HSE06's gap of amorphous InGaZnO₄ is 21% under measured ones, and DD-PBE0's and HISS's are 8 to 9% over."], "members": [{"member": "In:Ga:Zn = 1:1:0, cooled at 10 K/ps", "note": "Over 16 of 16 sites, with a standard error of about 0.05. Hops were searched at 16 sites, which lets a form settle lower.", "r²SCAN": 0.74, "HSE06": 1.67, "DD-PBE0": 2.21, "HISS": 2.26, "HSE06, relaxed": 1.69}, {"member": "In:Ga:Zn = 1:1:1, cooled at 10 K/ps", "note": "Over 31 of 32 sites, with a standard error of about 0.05. Hops were searched at 30 sites, which lets a form settle lower.", "r²SCAN": 0.48, "HSE06": 1.43, "DD-PBE0": 1.97, "HISS": 1.91, "HSE06, relaxed": 1.45}, {"member": "In:Ga:Zn = 1:1:2, cooled at 30 K/ps", "note": "Over 15 of 16 sites, with a standard error of about 0.07. Hops were searched at 15 sites, which lets a form settle lower.", "r²SCAN": 0.44, "HSE06": 1.38, "DD-PBE0": 1.94, "HISS": 1.86, "HSE06, relaxed": 1.4}, {"member": "In:Ga:Zn = 1:1:4, cooled at 10 K/ps", "note": "Over 12 of 12 sites, with a standard error of about 0.07. Hops were searched at 12 sites, which lets a form settle lower.", "r²SCAN": 0.35, "HSE06": 1.33, "DD-PBE0": 1.85, "HISS": 1.83, "HSE06, relaxed": 1.35}], "agreement": {"margin": 0.1, "all methods": {"on_each_member's_sign": {"agree": 4, "disagree": 0}, "on_each_pair's_order": {"agree": 3, "disagree": 0, "too_close_to_tell": 3}}, "HSE06 against r²SCAN": {"on_each_member's_sign": {"agree": 4, "disagree": 0}, "on_each_pair's_order": {"agree": 3, "disagree": 0, "too_close_to_tell": 3}, "mean_difference": 0.95, "mean_absolute_difference_as_percent_of_the_mean_size": 189.1, "mean_absolute_difference_in_changes_between_members_as_percent_of_their_mean_size": 13.2}, "DD-PBE0 against r²SCAN": {"on_each_member's_sign": {"agree": 4, "disagree": 0}, "on_each_pair's_order": {"agree": 4, "disagree": 0, "too_close_to_tell": 2}, "mean_difference": 1.49, "mean_absolute_difference_as_percent_of_the_mean_size": 296.5, "mean_absolute_difference_in_changes_between_members_as_percent_of_their_mean_size": 8.3}, "HISS against r²SCAN": {"on_each_member's_sign": {"agree": 4, "disagree": 0}, "on_each_pair's_order": {"agree": 3, "disagree": 0, "too_close_to_tell": 3}, "mean_difference": 1.46, "mean_absolute_difference_as_percent_of_the_mean_size": 291.0, "mean_absolute_difference_in_changes_between_members_as_percent_of_their_mean_size": 28.9}, "HSE06, relaxed against r²SCAN": {"on_each_member's_sign": {"agree": 4, "disagree": 0}, "on_each_pair's_order": {"agree": 3, "disagree": 0, "too_close_to_tell": 3}, "mean_difference": 0.97, "mean_absolute_difference_as_percent_of_the_mean_size": 193.0, "mean_absolute_difference_in_changes_between_members_as_percent_of_their_mean_size": 13.2}}}, {"quantity": "the mean over sites of the level (0/−1) over the valence edge, in eV", "methods_and_checks": ["Plane-wave PAW DFT in our DFT code, in periodic amorphous cells of about 72 metal atoms that a learned potential quenched and r²SCAN relaxed. r²SCAN found the structures, and the hybrids are single points there. DD-PBE0 has 1/ε∞ of exact exchange, and HISS is a double range-separated hybrid. Each site is an O that was chosen at random, apart from its cell's others. \"HSE06, relaxed\" is no single point, but has each structure converged again in HSE06. At each charge DFT relaxed starting structures about the site. Where a first round of those gave a form of the wanted sort, with an even number of electrons, a learned potential proposed more. The lowest form of that sort was taken, which needn't be the lowest in the cell. Where hops were searched, it then settled, step by step, into any lower minimum that it reaches with its charge kept, either over less than 0.2 eV or, if that minimum is no hop away, by a way no higher than its lowest hop. The film wasn't annealed about it. At −2 the added O is an oxide ion like the rest, and is taken to be the one that is left over when all O are matched to the perfect film's sites by the least movement. At 0 two O are bonded, as a peroxide. The first starts lay within about 3.5 Å of the chosen O, and were followed wherever they relaxed to. The charge −1, which has one hole within 4.2 Å of the added O, was searched from their forms. A single hole counts as trapped if two atoms have at least 0.45 of its spin in r²SCAN, by Hirshfeld's moments. r²SCAN tends to spread a hole, and to distort the film too little about it. It may find none where a hybrid would, and the hybrids' single points may bind one too weakly. That, or a missed form, would make the correlation energy U too low. So a hole was also relaxed in HSE06 directly, with the metals pushed back from one O near the defect, and the spin set there. It began from r²SCAN's lowest minimum, or from the form with no hole, and r²SCAN's starts may include its result. In \"HSE06, relaxed\", levels and comparisons between sites take the lower of the two forms, unless that hole went over 4.2 Å away. Where it's over 0.1 eV the lower, those comparisons leave out the other methods' values that involve this charge, as a film's means always do. They leave out those values in every method where HSE06's hole didn't stay at the defect, and r²SCAN's lies over 0.2 eV above one that spread or went elsewhere. A formation energy has the Fermi level at the same method's conduction edge, counts O from ½O₂ at rest, and has Kumagai and Oba's correction for a charge's images. A level (q/q′) is the Fermi level at which those charges' lowest forms tie. Unless they say otherwise, levels are counted from the same method's conduction edge in the perfect cell, with its atoms at rest, so a positive one is in the band. The valence edge is that cell's highest filled level, and a level under it means that the holes would rather be in the band. Two charges' forms may lie at different places, and what is calculated from both then includes the energy of that move. A site that has no such form, as one that traps nothing, has no value. Two sites that lead to one form count once. The methods share their sites, so they can agree on a difference that is only the sites' scatter. At 30 sites of ten such defects in three compositions, r²SCAN's search was repeated with up to twice the starts and other random shakes. Of their 55 forms, 51 kept their energy within 0.05 eV. The other four differed by 0.3 to 0.5 eV (20 to 35% of r²SCAN's mean gap), two each way, so a search can miss a lower form. In cells four times as large, relaxed again in r²SCAN at the lower cutoff and with no new search, 55 formation energies moved by 0.13 eV, and 39 levels by 0.12 (root mean squares; both about 9% of that gap). Those of charged added O, of two holes and of two trapped electrons moved by up to 0.5. At the same structures, 16 r²SCAN levels differed in VASP by 0.04 eV, and 47 formation energies by 0.08 (root mean squares; 3 and 6% of that gap). From each method's conduction edge, 27 two-electron levels of added O, and of N, F or Cl in an O's place, lay on average 0.60 eV higher in r²SCAN than in the RPA with G₀W₀'s edge, and 0.42 higher in HSE06 (20 and 14% of G₀W₀'s gap). DD-PBE0's and HISS's differed from the RPA's by 2 and 4% of it (root mean squares). No energy or level of this defect in an amorphous film was compared with a measurement, so those and their trends with composition are unchecked. We found no sound measured energy of a peroxide of In, Ga or Zn. In crystals, the enthalpies of making Li₂O₂, SrO₂ and BaO₂ from their metals' oxides and O₂ were compared with measured ones, at 298 K and with r²SCAN's harmonic modes. HSE06's were too high by 0.29 eV for each added O (a root mean square; 49% of their size), which misses our bar of 0.2 eV, DD-PBE0's by 49%, HISS's by 41% and r²SCAN's by 27%. HSE06's changes between metals were off by 17% of the measured changes, within our bar of 50%. HSE06's gap of amorphous InGaZnO₄ is 21% under measured ones, and DD-PBE0's and HISS's are 8 to 9% over."], "members": [{"member": "In:Ga:Zn = 1:1:0, cooled at 10 K/ps", "note": "Over 16 of 16 sites, with a standard error of about 0.08. Hops were searched at 16 sites, which lets a form settle lower.", "HSE06, relaxed": 2.04}, {"member": "In:Ga:Zn = 1:1:1, cooled at 10 K/ps", "note": "Over 31 of 32 sites, with a standard error of about 0.07. Hops were searched at 30 sites, which lets a form settle lower.", "HSE06, relaxed": 1.86}, {"member": "In:Ga:Zn = 1:1:2, cooled at 30 K/ps", "note": "Over 16 of 16 sites, with a standard error of about 0.11. Hops were searched at 15 sites, which lets a form settle lower.", "HSE06, relaxed": 1.83}, {"member": "In:Ga:Zn = 1:1:4, cooled at 10 K/ps", "note": "Over 12 of 12 sites, with a standard error of about 0.10. Hops were searched at 12 sites, which lets a form settle lower.", "HSE06, relaxed": 1.69}]}, {"quantity": "the mean over sites of the level (−1/−2) over the valence edge, in eV", "methods_and_checks": ["Plane-wave PAW DFT in our DFT code, in periodic amorphous cells of about 72 metal atoms that a learned potential quenched and r²SCAN relaxed. r²SCAN found the structures, and the hybrids are single points there. DD-PBE0 has 1/ε∞ of exact exchange, and HISS is a double range-separated hybrid. Each site is an O that was chosen at random, apart from its cell's others. \"HSE06, relaxed\" is no single point, but has each structure converged again in HSE06. At each charge DFT relaxed starting structures about the site. Where a first round of those gave a form of the wanted sort, with an even number of electrons, a learned potential proposed more. The lowest form of that sort was taken, which needn't be the lowest in the cell. Where hops were searched, it then settled, step by step, into any lower minimum that it reaches with its charge kept, either over less than 0.2 eV or, if that minimum is no hop away, by a way no higher than its lowest hop. The film wasn't annealed about it. At −2 the added O is an oxide ion like the rest, and is taken to be the one that is left over when all O are matched to the perfect film's sites by the least movement. At 0 two O are bonded, as a peroxide. The first starts lay within about 3.5 Å of the chosen O, and were followed wherever they relaxed to. The charge −1, which has one hole within 4.2 Å of the added O, was searched from their forms. A single hole counts as trapped if two atoms have at least 0.45 of its spin in r²SCAN, by Hirshfeld's moments. r²SCAN tends to spread a hole, and to distort the film too little about it. It may find none where a hybrid would, and the hybrids' single points may bind one too weakly. That, or a missed form, would make the correlation energy U too low. So a hole was also relaxed in HSE06 directly, with the metals pushed back from one O near the defect, and the spin set there. It began from r²SCAN's lowest minimum, or from the form with no hole, and r²SCAN's starts may include its result. In \"HSE06, relaxed\", levels and comparisons between sites take the lower of the two forms, unless that hole went over 4.2 Å away. Where it's over 0.1 eV the lower, those comparisons leave out the other methods' values that involve this charge, as a film's means always do. They leave out those values in every method where HSE06's hole didn't stay at the defect, and r²SCAN's lies over 0.2 eV above one that spread or went elsewhere. A formation energy has the Fermi level at the same method's conduction edge, counts O from ½O₂ at rest, and has Kumagai and Oba's correction for a charge's images. A level (q/q′) is the Fermi level at which those charges' lowest forms tie. Unless they say otherwise, levels are counted from the same method's conduction edge in the perfect cell, with its atoms at rest, so a positive one is in the band. The valence edge is that cell's highest filled level, and a level under it means that the holes would rather be in the band. Two charges' forms may lie at different places, and what is calculated from both then includes the energy of that move. A site that has no such form, as one that traps nothing, has no value. Two sites that lead to one form count once. The methods share their sites, so they can agree on a difference that is only the sites' scatter. At 30 sites of ten such defects in three compositions, r²SCAN's search was repeated with up to twice the starts and other random shakes. Of their 55 forms, 51 kept their energy within 0.05 eV. The other four differed by 0.3 to 0.5 eV (20 to 35% of r²SCAN's mean gap), two each way, so a search can miss a lower form. In cells four times as large, relaxed again in r²SCAN at the lower cutoff and with no new search, 55 formation energies moved by 0.13 eV, and 39 levels by 0.12 (root mean squares; both about 9% of that gap). Those of charged added O, of two holes and of two trapped electrons moved by up to 0.5. At the same structures, 16 r²SCAN levels differed in VASP by 0.04 eV, and 47 formation energies by 0.08 (root mean squares; 3 and 6% of that gap). From each method's conduction edge, 27 two-electron levels of added O, and of N, F or Cl in an O's place, lay on average 0.60 eV higher in r²SCAN than in the RPA with G₀W₀'s edge, and 0.42 higher in HSE06 (20 and 14% of G₀W₀'s gap). DD-PBE0's and HISS's differed from the RPA's by 2 and 4% of it (root mean squares). No energy or level of this defect in an amorphous film was compared with a measurement, so those and their trends with composition are unchecked. We found no sound measured energy of a peroxide of In, Ga or Zn. In crystals, the enthalpies of making Li₂O₂, SrO₂ and BaO₂ from their metals' oxides and O₂ were compared with measured ones, at 298 K and with r²SCAN's harmonic modes. HSE06's were too high by 0.29 eV for each added O (a root mean square; 49% of their size), which misses our bar of 0.2 eV, DD-PBE0's by 49%, HISS's by 41% and r²SCAN's by 27%. HSE06's changes between metals were off by 17% of the measured changes, within our bar of 50%. HSE06's gap of amorphous InGaZnO₄ is 21% under measured ones, and DD-PBE0's and HISS's are 8 to 9% over."], "members": [{"member": "In:Ga:Zn = 1:1:0, cooled at 10 K/ps", "note": "Over 15 of 16 sites, with a standard error of about 0.09. Hops were searched at 16 sites, which lets a form settle lower.", "HSE06, relaxed": 1.33}, {"member": "In:Ga:Zn = 1:1:1, cooled at 10 K/ps", "note": "Over 27 of 32 sites, with a standard error of about 0.04. Hops were searched at 30 sites, which lets a form settle lower.", "HSE06, relaxed": 1.09}, {"member": "In:Ga:Zn = 1:1:2, cooled at 30 K/ps", "note": "Over 13 of 16 sites, with a standard error of about 0.07. Hops were searched at 15 sites, which lets a form settle lower.", "HSE06, relaxed": 1.03}, {"member": "In:Ga:Zn = 1:1:4, cooled at 10 K/ps", "note": "Over 12 of 12 sites, with a standard error of about 0.08. Hops were searched at 12 sites, which lets a form settle lower.", "HSE06, relaxed": 1.01}]}, {"quantity": "the mean over sites of the correlation energy U, which is the second electron's level less the first's, in eV", "methods_and_checks": ["Plane-wave PAW DFT in our DFT code, in periodic amorphous cells of about 72 metal atoms that a learned potential quenched and r²SCAN relaxed. r²SCAN found the structures, and the hybrids are single points there. DD-PBE0 has 1/ε∞ of exact exchange, and HISS is a double range-separated hybrid. Each site is an O that was chosen at random, apart from its cell's others. \"HSE06, relaxed\" is no single point, but has each structure converged again in HSE06. At each charge DFT relaxed starting structures about the site. Where a first round of those gave a form of the wanted sort, with an even number of electrons, a learned potential proposed more. The lowest form of that sort was taken, which needn't be the lowest in the cell. Where hops were searched, it then settled, step by step, into any lower minimum that it reaches with its charge kept, either over less than 0.2 eV or, if that minimum is no hop away, by a way no higher than its lowest hop. The film wasn't annealed about it. At −2 the added O is an oxide ion like the rest, and is taken to be the one that is left over when all O are matched to the perfect film's sites by the least movement. At 0 two O are bonded, as a peroxide. The first starts lay within about 3.5 Å of the chosen O, and were followed wherever they relaxed to. The charge −1, which has one hole within 4.2 Å of the added O, was searched from their forms. A single hole counts as trapped if two atoms have at least 0.45 of its spin in r²SCAN, by Hirshfeld's moments. r²SCAN tends to spread a hole, and to distort the film too little about it. It may find none where a hybrid would, and the hybrids' single points may bind one too weakly. That, or a missed form, would make the correlation energy U too low. So a hole was also relaxed in HSE06 directly, with the metals pushed back from one O near the defect, and the spin set there. It began from r²SCAN's lowest minimum, or from the form with no hole, and r²SCAN's starts may include its result. In \"HSE06, relaxed\", levels and comparisons between sites take the lower of the two forms, unless that hole went over 4.2 Å away. Where it's over 0.1 eV the lower, those comparisons leave out the other methods' values that involve this charge, as a film's means always do. They leave out those values in every method where HSE06's hole didn't stay at the defect, and r²SCAN's lies over 0.2 eV above one that spread or went elsewhere. A formation energy has the Fermi level at the same method's conduction edge, counts O from ½O₂ at rest, and has Kumagai and Oba's correction for a charge's images. A level (q/q′) is the Fermi level at which those charges' lowest forms tie. Unless they say otherwise, levels are counted from the same method's conduction edge in the perfect cell, with its atoms at rest, so a positive one is in the band. The valence edge is that cell's highest filled level, and a level under it means that the holes would rather be in the band. Two charges' forms may lie at different places, and what is calculated from both then includes the energy of that move. A site that has no such form, as one that traps nothing, has no value. Two sites that lead to one form count once. The methods share their sites, so they can agree on a difference that is only the sites' scatter. At 30 sites of ten such defects in three compositions, r²SCAN's search was repeated with up to twice the starts and other random shakes. Of their 55 forms, 51 kept their energy within 0.05 eV. The other four differed by 0.3 to 0.5 eV (20 to 35% of r²SCAN's mean gap), two each way, so a search can miss a lower form. In cells four times as large, relaxed again in r²SCAN at the lower cutoff and with no new search, 55 formation energies moved by 0.13 eV, and 39 levels by 0.12 (root mean squares; both about 9% of that gap). Those of charged added O, of two holes and of two trapped electrons moved by up to 0.5. At the same structures, 16 r²SCAN levels differed in VASP by 0.04 eV, and 47 formation energies by 0.08 (root mean squares; 3 and 6% of that gap). From each method's conduction edge, 27 two-electron levels of added O, and of N, F or Cl in an O's place, lay on average 0.60 eV higher in r²SCAN than in the RPA with G₀W₀'s edge, and 0.42 higher in HSE06 (20 and 14% of G₀W₀'s gap). DD-PBE0's and HISS's differed from the RPA's by 2 and 4% of it (root mean squares). No energy or level of this defect in an amorphous film was compared with a measurement, so those and their trends with composition are unchecked. We found no sound measured energy of a peroxide of In, Ga or Zn. In crystals, the enthalpies of making Li₂O₂, SrO₂ and BaO₂ from their metals' oxides and O₂ were compared with measured ones, at 298 K and with r²SCAN's harmonic modes. HSE06's were too high by 0.29 eV for each added O (a root mean square; 49% of their size), which misses our bar of 0.2 eV, DD-PBE0's by 49%, HISS's by 41% and r²SCAN's by 27%. HSE06's changes between metals were off by 17% of the measured changes, within our bar of 50%. HSE06's gap of amorphous InGaZnO₄ is 21% under measured ones, and DD-PBE0's and HISS's are 8 to 9% over."], "members": [{"member": "In:Ga:Zn = 1:1:0, cooled at 10 K/ps", "note": "Over 16 of 16 sites, with a standard error of about 0.12. Hops were searched at 16 sites, which lets a form settle lower.", "HSE06, relaxed": -0.7}, {"member": "In:Ga:Zn = 1:1:1, cooled at 10 K/ps", "note": "Over 30 of 32 sites, with a standard error of about 0.08. Hops were searched at 30 sites, which lets a form settle lower.", "HSE06, relaxed": -0.81}, {"member": "In:Ga:Zn = 1:1:2, cooled at 30 K/ps", "note": "Over 15 of 16 sites, with a standard error of about 0.09. Hops were searched at 15 sites, which lets a form settle lower.", "HSE06, relaxed": -0.75}, {"member": "In:Ga:Zn = 1:1:4, cooled at 10 K/ps", "note": "Over 12 of 12 sites, with a standard error of about 0.12. Hops were searched at 12 sites, which lets a form settle lower.", "HSE06, relaxed": -0.67}]}, {"quantity": "the mean over sites of the formation energy at charge 0, in eV", "methods_and_checks": ["Plane-wave PAW DFT in our DFT code, in periodic amorphous cells of about 72 metal atoms that a learned potential quenched and r²SCAN relaxed. r²SCAN found the structures, and the hybrids are single points there. DD-PBE0 has 1/ε∞ of exact exchange, and HISS is a double range-separated hybrid. Each site is an O that was chosen at random, apart from its cell's others. \"HSE06, relaxed\" is no single point, but has each structure converged again in HSE06. At each charge DFT relaxed starting structures about the site. Where a first round of those gave a form of the wanted sort, with an even number of electrons, a learned potential proposed more. The lowest form of that sort was taken, which needn't be the lowest in the cell. Where hops were searched, it then settled, step by step, into any lower minimum that it reaches with its charge kept, either over less than 0.2 eV or, if that minimum is no hop away, by a way no higher than its lowest hop. The film wasn't annealed about it. At −2 the added O is an oxide ion like the rest, and is taken to be the one that is left over when all O are matched to the perfect film's sites by the least movement. At 0 two O are bonded, as a peroxide. The first starts lay within about 3.5 Å of the chosen O, and were followed wherever they relaxed to. The charge −1, which has one hole within 4.2 Å of the added O, was searched from their forms. A single hole counts as trapped if two atoms have at least 0.45 of its spin in r²SCAN, by Hirshfeld's moments. r²SCAN tends to spread a hole, and to distort the film too little about it. It may find none where a hybrid would, and the hybrids' single points may bind one too weakly. That, or a missed form, would make the correlation energy U too low. So a hole was also relaxed in HSE06 directly, with the metals pushed back from one O near the defect, and the spin set there. It began from r²SCAN's lowest minimum, or from the form with no hole, and r²SCAN's starts may include its result. In \"HSE06, relaxed\", levels and comparisons between sites take the lower of the two forms, unless that hole went over 4.2 Å away. Where it's over 0.1 eV the lower, those comparisons leave out the other methods' values that involve this charge, as a film's means always do. They leave out those values in every method where HSE06's hole didn't stay at the defect, and r²SCAN's lies over 0.2 eV above one that spread or went elsewhere. A formation energy has the Fermi level at the same method's conduction edge, counts O from ½O₂ at rest, and has Kumagai and Oba's correction for a charge's images. A level (q/q′) is the Fermi level at which those charges' lowest forms tie. Unless they say otherwise, levels are counted from the same method's conduction edge in the perfect cell, with its atoms at rest, so a positive one is in the band. The valence edge is that cell's highest filled level, and a level under it means that the holes would rather be in the band. Two charges' forms may lie at different places, and what is calculated from both then includes the energy of that move. A site that has no such form, as one that traps nothing, has no value. Two sites that lead to one form count once. The methods share their sites, so they can agree on a difference that is only the sites' scatter. At 30 sites of ten such defects in three compositions, r²SCAN's search was repeated with up to twice the starts and other random shakes. Of their 55 forms, 51 kept their energy within 0.05 eV. The other four differed by 0.3 to 0.5 eV (20 to 35% of r²SCAN's mean gap), two each way, so a search can miss a lower form. In cells four times as large, relaxed again in r²SCAN at the lower cutoff and with no new search, 55 formation energies moved by 0.13 eV, and 39 levels by 0.12 (root mean squares; both about 9% of that gap). Those of charged added O, of two holes and of two trapped electrons moved by up to 0.5. At the same structures, 16 r²SCAN levels differed in VASP by 0.04 eV, and 47 formation energies by 0.08 (root mean squares; 3 and 6% of that gap). From each method's conduction edge, 27 two-electron levels of added O, and of N, F or Cl in an O's place, lay on average 0.60 eV higher in r²SCAN than in the RPA with G₀W₀'s edge, and 0.42 higher in HSE06 (20 and 14% of G₀W₀'s gap). DD-PBE0's and HISS's differed from the RPA's by 2 and 4% of it (root mean squares). No energy or level of this defect in an amorphous film was compared with a measurement, so those and their trends with composition are unchecked. We found no sound measured energy of a peroxide of In, Ga or Zn. In crystals, the enthalpies of making Li₂O₂, SrO₂ and BaO₂ from their metals' oxides and O₂ were compared with measured ones, at 298 K and with r²SCAN's harmonic modes. HSE06's were too high by 0.29 eV for each added O (a root mean square; 49% of their size), which misses our bar of 0.2 eV, DD-PBE0's by 49%, HISS's by 41% and r²SCAN's by 27%. HSE06's changes between metals were off by 17% of the measured changes, within our bar of 50%. HSE06's gap of amorphous InGaZnO₄ is 21% under measured ones, and DD-PBE0's and HISS's are 8 to 9% over."], "members": [{"member": "In:Ga:Zn = 1:1:0, cooled at 10 K/ps", "note": "Over 16 of 16 sites, with a standard error of about 0.04. Hops were searched at 16 sites, which lets a form settle lower.", "r²SCAN": 0.91, "HSE06": 1.1, "DD-PBE0": 1.09, "HISS": 1.03, "HSE06, relaxed": 1.09}, {"member": "In:Ga:Zn = 1:1:1, cooled at 10 K/ps", "note": "Over 32 of 32 sites, with a standard error of about 0.04. Hops were searched at 30 sites, which lets a form settle lower.", "r²SCAN": 0.79, "HSE06": 0.97, "DD-PBE0": 0.96, "HISS": 0.89, "HSE06, relaxed": 0.96}, {"member": "In:Ga:Zn = 1:1:2, cooled at 30 K/ps", "note": "Over 15 of 16 sites, with a standard error of about 0.05. Hops were searched at 15 sites, which lets a form settle lower.", "r²SCAN": 0.74, "HSE06": 0.94, "DD-PBE0": 0.93, "HISS": 0.89, "HSE06, relaxed": 0.93}, {"member": "In:Ga:Zn = 1:1:4, cooled at 10 K/ps", "note": "Over 12 of 12 sites, with a standard error of about 0.07. Hops were searched at 12 sites, which lets a form settle lower.", "r²SCAN": 0.74, "HSE06": 0.93, "DD-PBE0": 0.91, "HISS": 0.83, "HSE06, relaxed": 0.92}], "agreement": {"margin": 0.09, "all methods": {"on_each_member's_sign": {"agree": 4, "disagree": 0}, "on_each_pair's_order": {"agree": 3, "disagree": 0, "too_close_to_tell": 3}}, "HSE06 against r²SCAN": {"on_each_member's_sign": {"agree": 4, "disagree": 0}, "on_each_pair's_order": {"agree": 3, "disagree": 0, "too_close_to_tell": 3}, "mean_difference": 0.19, "mean_absolute_difference_as_percent_of_the_mean_size": 23.9, "mean_absolute_difference_in_changes_between_members_as_percent_of_their_mean_size": 10.7}, "DD-PBE0 against r²SCAN": {"on_each_member's_sign": {"agree": 4, "disagree": 0}, "on_each_pair's_order": {"agree": 3, "disagree": 0, "too_close_to_tell": 3}, "mean_difference": 0.178, "mean_absolute_difference_as_percent_of_the_mean_size": 22.3, "mean_absolute_difference_in_changes_between_members_as_percent_of_their_mean_size": 12.5}, "HISS against r²SCAN": {"on_each_member's_sign": {"agree": 4, "disagree": 0}, "on_each_pair's_order": {"agree": 3, "disagree": 0, "too_close_to_tell": 3}, "mean_difference": 0.115, "mean_absolute_difference_as_percent_of_the_mean_size": 14.5, "mean_absolute_difference_in_changes_between_members_as_percent_of_their_mean_size": 35.7}, "HSE06, relaxed against r²SCAN": {"on_each_member's_sign": {"agree": 4, "disagree": 0}, "on_each_pair's_order": {"agree": 3, "disagree": 0, "too_close_to_tell": 3}, "mean_difference": 0.18, "mean_absolute_difference_as_percent_of_the_mean_size": 22.6, "mean_absolute_difference_in_changes_between_members_as_percent_of_their_mean_size": 10.7}}}, {"quantity": "the mean over sites of the formation energy at charge −1, in eV", "methods_and_checks": ["Plane-wave PAW DFT in our DFT code, in periodic amorphous cells of about 72 metal atoms that a learned potential quenched and r²SCAN relaxed. r²SCAN found the structures, and the hybrids are single points there. DD-PBE0 has 1/ε∞ of exact exchange, and HISS is a double range-separated hybrid. Each site is an O that was chosen at random, apart from its cell's others. \"HSE06, relaxed\" is no single point, but has each structure converged again in HSE06. At each charge DFT relaxed starting structures about the site. Where a first round of those gave a form of the wanted sort, with an even number of electrons, a learned potential proposed more. The lowest form of that sort was taken, which needn't be the lowest in the cell. Where hops were searched, it then settled, step by step, into any lower minimum that it reaches with its charge kept, either over less than 0.2 eV or, if that minimum is no hop away, by a way no higher than its lowest hop. The film wasn't annealed about it. At −2 the added O is an oxide ion like the rest, and is taken to be the one that is left over when all O are matched to the perfect film's sites by the least movement. At 0 two O are bonded, as a peroxide. The first starts lay within about 3.5 Å of the chosen O, and were followed wherever they relaxed to. The charge −1, which has one hole within 4.2 Å of the added O, was searched from their forms. A single hole counts as trapped if two atoms have at least 0.45 of its spin in r²SCAN, by Hirshfeld's moments. r²SCAN tends to spread a hole, and to distort the film too little about it. It may find none where a hybrid would, and the hybrids' single points may bind one too weakly. That, or a missed form, would make the correlation energy U too low. So a hole was also relaxed in HSE06 directly, with the metals pushed back from one O near the defect, and the spin set there. It began from r²SCAN's lowest minimum, or from the form with no hole, and r²SCAN's starts may include its result. In \"HSE06, relaxed\", levels and comparisons between sites take the lower of the two forms, unless that hole went over 4.2 Å away. Where it's over 0.1 eV the lower, those comparisons leave out the other methods' values that involve this charge, as a film's means always do. They leave out those values in every method where HSE06's hole didn't stay at the defect, and r²SCAN's lies over 0.2 eV above one that spread or went elsewhere. A formation energy has the Fermi level at the same method's conduction edge, counts O from ½O₂ at rest, and has Kumagai and Oba's correction for a charge's images. A level (q/q′) is the Fermi level at which those charges' lowest forms tie. Unless they say otherwise, levels are counted from the same method's conduction edge in the perfect cell, with its atoms at rest, so a positive one is in the band. The valence edge is that cell's highest filled level, and a level under it means that the holes would rather be in the band. Two charges' forms may lie at different places, and what is calculated from both then includes the energy of that move. A site that has no such form, as one that traps nothing, has no value. Two sites that lead to one form count once. The methods share their sites, so they can agree on a difference that is only the sites' scatter. At 30 sites of ten such defects in three compositions, r²SCAN's search was repeated with up to twice the starts and other random shakes. Of their 55 forms, 51 kept their energy within 0.05 eV. The other four differed by 0.3 to 0.5 eV (20 to 35% of r²SCAN's mean gap), two each way, so a search can miss a lower form. In cells four times as large, relaxed again in r²SCAN at the lower cutoff and with no new search, 55 formation energies moved by 0.13 eV, and 39 levels by 0.12 (root mean squares; both about 9% of that gap). Those of charged added O, of two holes and of two trapped electrons moved by up to 0.5. At the same structures, 16 r²SCAN levels differed in VASP by 0.04 eV, and 47 formation energies by 0.08 (root mean squares; 3 and 6% of that gap). From each method's conduction edge, 27 two-electron levels of added O, and of N, F or Cl in an O's place, lay on average 0.60 eV higher in r²SCAN than in the RPA with G₀W₀'s edge, and 0.42 higher in HSE06 (20 and 14% of G₀W₀'s gap). DD-PBE0's and HISS's differed from the RPA's by 2 and 4% of it (root mean squares). No energy or level of this defect in an amorphous film was compared with a measurement, so those and their trends with composition are unchecked. We found no sound measured energy of a peroxide of In, Ga or Zn. In crystals, the enthalpies of making Li₂O₂, SrO₂ and BaO₂ from their metals' oxides and O₂ were compared with measured ones, at 298 K and with r²SCAN's harmonic modes. HSE06's were too high by 0.29 eV for each added O (a root mean square; 49% of their size), which misses our bar of 0.2 eV, DD-PBE0's by 49%, HISS's by 41% and r²SCAN's by 27%. HSE06's changes between metals were off by 17% of the measured changes, within our bar of 50%. HSE06's gap of amorphous InGaZnO₄ is 21% under measured ones, and DD-PBE0's and HISS's are 8 to 9% over."], "members": [{"member": "In:Ga:Zn = 1:1:0, cooled at 10 K/ps", "note": "Over 15 of 16 sites, with a standard error of about 0.06. Hops were searched at 16 sites, which lets a form settle lower.", "HSE06, relaxed": 0.45}, {"member": "In:Ga:Zn = 1:1:1, cooled at 10 K/ps", "note": "Over 28 of 32 sites, with a standard error of about 0.05. Hops were searched at 30 sites, which lets a form settle lower.", "HSE06, relaxed": 0.28}, {"member": "In:Ga:Zn = 1:1:2, cooled at 30 K/ps", "note": "Over 14 of 16 sites, with a standard error of about 0.09. Hops were searched at 15 sites, which lets a form settle lower.", "HSE06, relaxed": 0.3}, {"member": "In:Ga:Zn = 1:1:4, cooled at 10 K/ps", "note": "Over 11 of 12 sites, with a standard error of about 0.08. Hops were searched at 12 sites, which lets a form settle lower.", "HSE06, relaxed": 0.17}]}, {"quantity": "the mean over sites of the formation energy at charge −2, in eV", "methods_and_checks": ["Plane-wave PAW DFT in our DFT code, in periodic amorphous cells of about 72 metal atoms that a learned potential quenched and r²SCAN relaxed. r²SCAN found the structures, and the hybrids are single points there. DD-PBE0 has 1/ε∞ of exact exchange, and HISS is a double range-separated hybrid. Each site is an O that was chosen at random, apart from its cell's others. \"HSE06, relaxed\" is no single point, but has each structure converged again in HSE06. At each charge DFT relaxed starting structures about the site. Where a first round of those gave a form of the wanted sort, with an even number of electrons, a learned potential proposed more. The lowest form of that sort was taken, which needn't be the lowest in the cell. Where hops were searched, it then settled, step by step, into any lower minimum that it reaches with its charge kept, either over less than 0.2 eV or, if that minimum is no hop away, by a way no higher than its lowest hop. The film wasn't annealed about it. At −2 the added O is an oxide ion like the rest, and is taken to be the one that is left over when all O are matched to the perfect film's sites by the least movement. At 0 two O are bonded, as a peroxide. The first starts lay within about 3.5 Å of the chosen O, and were followed wherever they relaxed to. The charge −1, which has one hole within 4.2 Å of the added O, was searched from their forms. A single hole counts as trapped if two atoms have at least 0.45 of its spin in r²SCAN, by Hirshfeld's moments. r²SCAN tends to spread a hole, and to distort the film too little about it. It may find none where a hybrid would, and the hybrids' single points may bind one too weakly. That, or a missed form, would make the correlation energy U too low. So a hole was also relaxed in HSE06 directly, with the metals pushed back from one O near the defect, and the spin set there. It began from r²SCAN's lowest minimum, or from the form with no hole, and r²SCAN's starts may include its result. In \"HSE06, relaxed\", levels and comparisons between sites take the lower of the two forms, unless that hole went over 4.2 Å away. Where it's over 0.1 eV the lower, those comparisons leave out the other methods' values that involve this charge, as a film's means always do. They leave out those values in every method where HSE06's hole didn't stay at the defect, and r²SCAN's lies over 0.2 eV above one that spread or went elsewhere. A formation energy has the Fermi level at the same method's conduction edge, counts O from ½O₂ at rest, and has Kumagai and Oba's correction for a charge's images. A level (q/q′) is the Fermi level at which those charges' lowest forms tie. Unless they say otherwise, levels are counted from the same method's conduction edge in the perfect cell, with its atoms at rest, so a positive one is in the band. The valence edge is that cell's highest filled level, and a level under it means that the holes would rather be in the band. Two charges' forms may lie at different places, and what is calculated from both then includes the energy of that move. A site that has no such form, as one that traps nothing, has no value. Two sites that lead to one form count once. The methods share their sites, so they can agree on a difference that is only the sites' scatter. At 30 sites of ten such defects in three compositions, r²SCAN's search was repeated with up to twice the starts and other random shakes. Of their 55 forms, 51 kept their energy within 0.05 eV. The other four differed by 0.3 to 0.5 eV (20 to 35% of r²SCAN's mean gap), two each way, so a search can miss a lower form. In cells four times as large, relaxed again in r²SCAN at the lower cutoff and with no new search, 55 formation energies moved by 0.13 eV, and 39 levels by 0.12 (root mean squares; both about 9% of that gap). Those of charged added O, of two holes and of two trapped electrons moved by up to 0.5. At the same structures, 16 r²SCAN levels differed in VASP by 0.04 eV, and 47 formation energies by 0.08 (root mean squares; 3 and 6% of that gap). From each method's conduction edge, 27 two-electron levels of added O, and of N, F or Cl in an O's place, lay on average 0.60 eV higher in r²SCAN than in the RPA with G₀W₀'s edge, and 0.42 higher in HSE06 (20 and 14% of G₀W₀'s gap). DD-PBE0's and HISS's differed from the RPA's by 2 and 4% of it (root mean squares). No energy or level of this defect in an amorphous film was compared with a measurement, so those and their trends with composition are unchecked. We found no sound measured energy of a peroxide of In, Ga or Zn. In crystals, the enthalpies of making Li₂O₂, SrO₂ and BaO₂ from their metals' oxides and O₂ were compared with measured ones, at 298 K and with r²SCAN's harmonic modes. HSE06's were too high by 0.29 eV for each added O (a root mean square; 49% of their size), which misses our bar of 0.2 eV, DD-PBE0's by 49%, HISS's by 41% and r²SCAN's by 27%. HSE06's changes between metals were off by 17% of the measured changes, within our bar of 50%. HSE06's gap of amorphous InGaZnO₄ is 21% under measured ones, and DD-PBE0's and HISS's are 8 to 9% over."], "members": [{"member": "In:Ga:Zn = 1:1:0, cooled at 10 K/ps", "note": "Over 14 of 16 sites, with a standard error of about 0.10. Hops were searched at 16 sites, which lets a form settle lower.", "r²SCAN": -0.78, "HSE06": -0.82, "DD-PBE0": -1.63, "HISS": -1.66, "HSE06, relaxed": -0.9}, {"member": "In:Ga:Zn = 1:1:1, cooled at 10 K/ps", "note": "Over 27 of 32 sites, with a standard error of about 0.07. Hops were searched at 30 sites, which lets a form settle lower.", "r²SCAN": -0.97, "HSE06": -1.13, "DD-PBE0": -1.95, "HISS": -2.05, "HSE06, relaxed": -1.19}, {"member": "In:Ga:Zn = 1:1:2, cooled at 30 K/ps", "note": "Over 13 of 16 sites, with a standard error of about 0.13. Hops were searched at 15 sites, which lets a form settle lower.", "r²SCAN": -1.0, "HSE06": -1.18, "DD-PBE0": -2.03, "HISS": -2.05, "HSE06, relaxed": -1.24}, {"member": "In:Ga:Zn = 1:1:4, cooled at 10 K/ps", "note": "Over 12 of 12 sites, with a standard error of about 0.11. Hops were searched at 12 sites, which lets a form settle lower.", "r²SCAN": -0.98, "HSE06": -1.16, "DD-PBE0": -1.95, "HISS": -2.05, "HSE06, relaxed": -1.22}], "agreement": {"margin": 0.18, "all methods": {"on_each_member's_sign": {"agree": 4, "disagree": 0}, "on_each_pair's_order": {"agree": 3, "disagree": 0, "too_close_to_tell": 3}}, "HSE06 against r²SCAN": {"on_each_member's_sign": {"agree": 4, "disagree": 0}, "on_each_pair's_order": {"agree": 3, "disagree": 0, "too_close_to_tell": 3}, "mean_difference": -0.14, "mean_absolute_difference_as_percent_of_the_mean_size": 15.0, "mean_absolute_difference_in_changes_between_members_as_percent_of_their_mean_size": null}, "DD-PBE0 against r²SCAN": {"on_each_member's_sign": {"agree": 4, "disagree": 0}, "on_each_pair's_order": {"agree": 3, "disagree": 0, "too_close_to_tell": 3}, "mean_difference": -0.957, "mean_absolute_difference_as_percent_of_the_mean_size": 102.7, "mean_absolute_difference_in_changes_between_members_as_percent_of_their_mean_size": null}, "HISS against r²SCAN": {"on_each_member's_sign": {"agree": 4, "disagree": 0}, "on_each_pair's_order": {"agree": 3, "disagree": 0, "too_close_to_tell": 3}, "mean_difference": -1.02, "mean_absolute_difference_as_percent_of_the_mean_size": 109.4, "mean_absolute_difference_in_changes_between_members_as_percent_of_their_mean_size": null}, "HSE06, relaxed against r²SCAN": {"on_each_member's_sign": {"agree": 4, "disagree": 0}, "on_each_pair's_order": {"agree": 3, "disagree": 0, "too_close_to_tell": 3}, "mean_difference": -0.205, "mean_absolute_difference_as_percent_of_the_mean_size": 22.0, "mean_absolute_difference_in_changes_between_members_as_percent_of_their_mean_size": null}}}]}